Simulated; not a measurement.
{"formula": "C14H26CdN2O12", "space_group": "P-1", "property": "spin–orbit splittings at the band edges", "method": {"name": "r²SCAN with spin–orbit coupling", "program": "dft", "known_error": "In our tests on 11 semiconductors with no atom heavier than tellurium, r²SCAN's split-off energies were typically 5% under the measured ones (in Carrier and Wei, arXiv:cond-mat/0403409), while its gaps are usually too narrow, and its spin splittings have had only one test against measurement (Sakano et al., arXiv:1205.3005)."}, "notes": ["The bands, and so the gap, were made self-consistent with spin–orbit coupling, with no atom moved.", "The crystal has an inversion, which with time reversal keeps every level twofold, so no band's spins are split.", "Coordinates of k are in the reciprocal axes of the conventional cell.", "The remaining notes are on the crystal's structure and ground state.", "The gap in r²SCAN+rVV10 is typically 20 to 30% too narrow, by our tests."], "values": {"r²SCAN_gap_without_the_coupling_eV": 3.14, "r²SCAN_gap_with_the_coupling_eV": 3.14, "valence_top_at": "zone-boundary point k = (0.5, 0, −0.5)", "conduction_bottom_at": "zone-boundary point k = (0.5, 0, 0)", "valence_spin_splitting_meV": 0, "valence_spin_splitting_coefficient_α_eV_Å": 0, "conduction_spin_splitting_meV": 0, "conduction_spin_splitting_coefficient_α_eV_Å": 0}, "structure": {"cell": {"a": 6.856, "b": 7.74, "c": 9.915, "alpha": 80.62, "beta": 88.59, "gamma": 70.16}, "sites": [["N", "2i", 0.0588, 0.7924, 0.2007], ["H", "2i", 0.0583, -0.0117, 0.6923], ["H", "2i", 0.1048, 0.1795, 0.4808], ["H", "2i", 0.126, 0.3444, 0.3107], ["H", "2i", 0.1621, 0.5574, 0.1089], ["H", "2i", 0.2603, 0.1033, 0.1694], ["H", "2i", 0.2459, 0.2107, 0.0185], ["H", "2i", 0.3312, 0.7671, 0.8591], ["H", "2i", 0.423, 0.8032, 0.9948], ["H", "2i", 0.3684, 0.3949, 0.8303], ["H", "2i", 0.4062, 0.9072, 0.4015], ["H", "2i", 0.4345, 0.1831, 0.8107], ["H", "2i", 0.4125, 0.3765, 0.602], ["H", "2i", 0.5109, 0.0476, 0.3361], ["Cd", "1a", 0, 0, 0], ["C", "2i", 0.011, 0.5611, 0.4371], ["C", "2i", 0.0151, 0.1378, 0.6863], ["C", "2i", 0.0416, 0.2469, 0.5674], ["C", "2i", 0.0852, 0.4902, 0.3177], ["C", "2i", 0.1068, 0.6094, 0.2031], ["C", "2i", 0.3923, 0.6554, 0.637], ["C", "2i", 0.4499, 0.4988, 0.5582], ["O", "2i", 0.1625, 0.1786, 0.0942], ["O", "2i", 0.3201, 0.8616, 0.9187], ["O", "2i", 0.3451, 0.6171, 0.76], ["O", "2i", 0.3956, 0.8125, 0.5808], ["O", "2i", 0.3886, 0.2671, 0.8782], ["O", "2i", 0.4326, 0.9704, 0.3123]], "relaxed_in": "r²SCAN+rVV10", "starting_structure": "a measured one from the Crystallography Open Database"}, "ground_state": {"method": "r²SCAN+rVV10", "program": "dft", "energy_above_hull_meV_per_atom": 116, "magnetic_order": "none"}, "notes_on_the_results": {"notes": ["Without the coupling, neither edge is a threefold level that lies clear of the other bands, so no split-off energy is given.", "The remaining notes are on the crystal's structure and ground state.", "Its volume ends 8% smaller than in the measured structure from which it began. The calculation leaves out thermal and zero-point expansion."]}, "run_times": {"this_property": ["r²SCAN single point, 2 runs (55 atoms): 9 s (24 k-points) and 29 s (90 k-points) on 16 vCPUs (AMD EPYC).", "r²SCAN single point with band energies, 2 runs (55 atoms, 24 k-points): 20 s (bands at 67 k-points) and 24 s (bands at 107 k-points) on 16 vCPUs (AMD EPYC).", "r²SCAN+SOC single point with band energies (55 atoms, 24 k-points, with a search for the band edges over many further k-points): 31 s on 16 vCPUs (AMD EPYC).", "Together these used 30 vCPU-minutes."]}}